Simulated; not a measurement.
{"formula": "CdS", "space_group": "P6_3mc", "property": "band gap under pressure", "method": {"name": "r²SCAN+rVV10, from cells of slightly less and more volume with the shape and atoms relaxed, at 0 K", "program": "dft", "known_error": "In our tests of r²SCAN on nine mostly stiff crystals without moments, the gap's dE/d ln V was on average 1.0 eV from the measured one and its dE/dP 7 meV per GPa, though a soft crystal's error per GPa can be many times that."}, "notes": ["The remaining notes are on the crystal's structure and ground state.", "A crystal with this formula and space group has been made, but this one began from another, predicted structure, and needn't have the same arrangement of atoms.", "The gap in r²SCAN+rVV10 is typically 20 to 30% too narrow, by our tests."], "values": {"gap_slope_with_pressure_meV_per_GPa": 36.7, "gap_slope_with_log_volume_eV": -2.31, "least_direct_gap_slope_with_log_volume_eV": -2.31, "hydrostatic_bulk_modulus_GPa": 63.1}, "measured": ["Measured on CdS (greenockite, P63mc): bulk modulus 60.7 GPa (single crystal, 298 K, adiabatic, constant electric field).", "Measured on CdS (wurtzite, P63mc): bulk modulus 62 GPa (298 K).", "Measured on CdS (hexagonal, P63mc): bulk modulus 59 GPa (polycrystal, 293 K).", "Measured on CdS (wurtzite, P63mc): pressure slope of the gap 45 meV/GPa (direct gap)."], "structure": {"cell": {"a": 4.141, "c": 13.489}, "sites": [["Cd", "2a", 0, 0, 0], ["Cd", "2b", "1/3", "2/3", 0.2502], ["S", "2a", 0, 0, 0.188], ["S", "2b", "1/3", "2/3", 0.4382]], "relaxed_in": "r²SCAN+rVV10", "starting_structure": "a calculated one from the Alexandria database"}, "ground_state": {"method": "r²SCAN+rVV10", "program": "dft", "energy_above_hull_meV_per_atom": 0, "band_gap_eV": 1.56, "magnetic_order": "none"}, "notes_on_the_results": {"notes": ["With 2% less and more volume (steps of 0.02 in ln V), and the shape and atoms relaxed, the pressure changes by +1.32 and −1.21 GPa, which is a bulk modulus of 63.1 GPa. Each 1% of volume changes a by 0.34% and c by 0.33%.", "The r²SCAN+rVV10 gap changes by +46 meV when squeezed and by −47 meV when stretched, so dE/d ln V is −2.31 eV and dE/dP is 36.7 meV per GPa.", "The gap stays direct, so the least direct gap has nearly the same slope."]}, "run_times": {"this_property": ["r²SCAN+rVV10 relaxation in a fixed cell, 5 runs (8 atoms, 243 k-points): from 5 s (1 step) to 10 s (3 steps) on 16 vCPUs, summing to 38 s.", "r²SCAN+rVV10 single point with band energies, 3 runs (8 atoms, 72 k-points, bands at 40 k-points): 9 to 17 s each on 4 vCPUs, summing to 36 s.", "Together these used 13 vCPU-minutes."]}}